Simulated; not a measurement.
{"formula": "CsTmZnTe3", "space_group": "Cmcm", "property": "point defect", "of": {"defect": "Al on Zn's site"}, "method": {"name": "HSE06 supercell at one k-point, with the atoms held where r²SCAN+rVV10 left them after a search in PBEsol, and corrected for its size", "program": "VASP 6.6.1, with our DFT code for the band gap and the permittivities, and pydefect 0.10.1 for the correction", "known_error": "Twenty donors' levels were 0.13 eV from measured ones on average, but the eight deeper than 0.1 eV were 0.3 off and the worst 1.2."}, "notes": ["Charges from +1 to −1 were calculated, in a supercell of 48 atoms whose images lie 10.6 Å apart. There, at one mean-value k-point, away from Γ, VASP relaxed eleven defect structures with PBEsol, and then, with r²SCAN+rVV10, the best at each charge that the defect held. A relaxation stops, often at its first step in the second functional, once it is predicted to gain under 4 meV more in the first or 8 meV in the second, and that gain is counted. One that runs out of steps may have up to 50 meV left. The size correction (after Kumagai and Oba) uses a static permittivity of 7.1 to 13.5 by axis.", "Only the nearest neighbours are listed, so longer bonds may be left out.", "The remaining notes are on the crystal's structure and ground state.", "Tm is calculated as trivalent, with its 4f electrons held in the core, so their moment and levels are left out. Its PAW file is pslibrary's, regenerated with an added f projector that was set by agreement with VASP.", "Tm's empty 4f level may really lie below the conduction band, and narrow the gap.", "The gap in r²SCAN+rVV10 is typically 20 to 30% too narrow, by our tests.", "With spin–orbit coupling a gap in r²SCAN+rVV10 is usually too narrow, so it needn't be nearer the real one than the gap without.", "The ground state's values with spin–orbit coupling are our DFT code's without it, plus the changes that VASP finds in r²SCAN, since our DFT code can't add it with our PAW files that hold 4f electrons in the core."], "caution": "Some of these results are doubtful; see the notes after them.", "values": {"host_band_gap_eV": 2.09, "stable_charges": [1, -1], "further_charges_may_be_stable": true, "transition_levels": [{"charges": "+1/-1", "above_valence_band_eV": 2.0, "below_conduction_band_eV": 0.09}]}, "structure": {"cell": {"a": 4.346, "b": 16.742, "c": 11.509}, "sites": [["Cs", "4c", 0, 0.2549, 0.25], ["Tm", "4a", 0, 0, 0], ["Zn", "4c", 0, 0.5401, 0.25], ["Te", "4c", 0, 0.9419, 0.25], ["Te", "8f", 0, 0.3784, 0.5547]], "relaxed_in": "r²SCAN+rVV10", "starting_structure": "a measured one from the Crystallography Open Database"}, "ground_state": {"method": "r²SCAN+rVV10", "program": "our DFT code", "energy_above_hull_meV_per_atom": 0, "magnetic_order_without_4f_moments": "none"}, "notes_on_the_results": {"notes": ["VASP then ran HSE06 on two of the defect's structures and on the perfect cell, with the atoms held. Those are the states that were stable in r²SCAN or might become so, and the hybrid hasn't tested any other charge. The valence-band top is the perfect cell's highest level, moved by r²SCAN's step from its k-point to the true top, and the gap of 2.1 eV is HSE06's by our DFT code. These values leave out spin–orbit coupling, which narrows the ground state's gap by 0.24 eV. The 4f electrons of Tm are held in the core, so any band edge, level or trapping that they would bring is left out.", "As the Fermi level rises through the gap, the defect's charge goes from +1 to −1. (+1/−1) lies 2.00 eV above the valence-band top and 0.09 eV below the conduction-band bottom. It takes more than one electron at once, but there the charge 0 lies 0.04 eV higher by a hydrogen-like estimate, so near that a negative U isn't shown.", "Counting from the valence-band top, the study from r²SCAN+rVV10's energies, in the same gap, has (+1/−1) at 1.93 eV.", "At a charge of +1, it has 4 Te at 2.61 to 2.68 Å, where Zn had 4 Te at 2.63 to 2.72 Å. At a charge of −1, it has 4 Te at 2.71 to 2.88 Å and 2 Tm at 3.08 Å, where Zn had 4 Te at 2.63 to 2.72 Å, and lies 0.5 Å off the site.", "The level (+1/−1) lies so near the conduction-band bottom that the charge −1 may not be stable.", "The remaining notes are on the crystal's structure and ground state.", "The ground state's band edges weren't searched for again with spin–orbit coupling, so its gap with that may be too wide."]}, "run_times": {"this_property": ["Our DFT code, r²SCAN single point, 2 runs (12 atoms): 7 s (24 k-points) and 13 s (120 k-points) on 4 vCPUs (AMD EPYC).", "Our DFT code, r²SCAN single point with band energies (12 atoms, 24 k-points, bands at 49 k-points): 9 s on 16 vCPUs (Intel Xeon).", "Our DFT code, r²SCAN single point with band energies, 2 runs (12 atoms): 7 s (24 k-points, bands at 8 k-points) and 18 s (81 k-points, bands at 4 k-points) on 4 vCPUs.", "Our DFT code, HSE06 single point with band energies (12 atoms, 24 k-points, bands at 1 k-point): 2.1 min on 16 vCPUs (Intel Xeon).", "Our DFT code, r²SCAN DFPT Γ-point phonons, permittivity and Born charges with their ground state (12 atoms, 48 k-points, 768-point k-mesh for the field's response in a reduced basis): 4.2 min on one H100 GPU.", "pydefect, finite-size charge corrections, 12 runs: 2 to 3 s each on 4 vCPUs, summing to 31 s.", "Its runs, timed or not, include those on the perfect crystal, and the semilocal search for the defect's structures."]}}